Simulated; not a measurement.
{"formula": "MgSnO3", "space_group": "R3c", "property": "point defect", "of": {"defect": "Nd on Mg's site"}, "method": {"name": "HSE06 supercell at one k-point, with the atoms held where r²SCAN left them after a search in PBEsol, and corrected for its size, with the 4f electrons of Nd held in the core, as many as Nd³⁺ has", "program": "VASP 6.6.1, with our DFT code for the band gap and the permittivities, and pydefect 0.10.1 for the correction", "known_error": "This sort of defect wasn't checked systematically, but donors' levels deeper than 0.1 eV were 0.3 eV from measured ones on average, and anion vacancies' 0.5 eV; any level at which the 4f shell of Nd gains or loses an electron is missing, and so is any charge that needs one."}, "notes": ["Charges from +1 to −1 were calculated, in a supercell of 80 atoms whose images lie 10.5 Å apart. There, at one mean-value k-point, away from Γ, VASP relaxed eight defect structures with PBEsol, and then, with r²SCAN, the best at each charge that the defect held. A relaxation stops, often at its first step in the second functional, once it is predicted to gain under 4 meV more in the first or 8 meV in the second, and that gain is counted. One that runs out of steps may have up to 50 meV left. The size correction (after Kumagai and Oba) uses a static permittivity of 9.7 to 12.4 by axis.", "Only the nearest neighbours are listed, so longer bonds may be left out.", "The remaining notes are on the crystal's structure and ground state.", "The gap in r²SCAN is typically 20 to 30% too narrow, by our tests."], "caution": "Some of these results are doubtful; see the notes after them.", "structure": {"cell": {"a": 5.238, "c": 14.04}, "sites": [["Mg", "6a", 0, 0, 0], ["Sn", "6a", 0, 0, 0.2091], ["O", "18b", 0.0355, 0.3635, 0.2741]], "relaxed_in": "r²SCAN", "starting_structure": "a calculated one from the Alexandria database"}, "values": {"host_band_gap_eV": 4.14, "stable_charges": [1, 0], "transition_levels": [{"charges": "+1/0", "above_valence_band_eV": 4.1, "below_conduction_band_eV": 0.04, "kind": "shallow donor"}]}, "ground_state": {"method": "r²SCAN", "program": "our DFT code", "energy_above_hull_meV_per_atom": 6, "magnetic_order": "none"}, "notes_on_the_results": {"notes": ["VASP then ran HSE06 on two of the defect's structures and on the perfect cell, with the atoms held. Those are the states that were stable in r²SCAN or might become so, and the hybrid hasn't tested any other charge. The valence-band top is the perfect cell's highest level, moved by r²SCAN's step from its k-point to the true top, and the gap of 4.1 eV is HSE06's by our DFT code. These values leave out spin–orbit coupling, which hardly changes the ground state's gap.", "As the Fermi level rises through the gap, the defect's charge goes from +1 to 0. (+1/0) is shallow: no deeper state of its electron was found, and a hydrogen-like model with a calculated band mass of 0.33 free-electron masses binds it by roughly 0.04 eV. No negative state was found to be stable in the gap.", "Counting from the valence-band top, the study from r²SCAN's energies, in the same gap, has (+1/0) shallow, about 0.04 eV from the conduction-band bottom by a hydrogen-like model.", "At a charge of +1, it has 6 O at 2.21 to 2.52 Å, where Mg had 6 O at 2.04 to 2.18 Å, and lies 0.4 Å off the site.", "In HSE06 some of the charge is in a band at a charge of 0, so that state is left out.", "The 4f electrons of Nd are held in the core, so any band edge, level or trapping that they would bring is left out. At a charge of −1 the extra electrons spread widely from each of the search's usual starting structures that settled in PBEsol, whose conduction band lies too low. So four distorted starting structures were relaxed again at a k-point where that band lies 0.63 eV higher. None gave a settled structure with those electrons localised in the gap. A DX centre isn't ruled out.", "These further numbers aren't settled. A state at a charge of 0 isn't counted, since some of the charge is in a band. If it is counted, then by HSE06's own states, at +1 and 0, (+1/0) lies 0.65 eV inside the conduction band. The energy of so spread an electron depends on the cell. At its one k-point, the perfect crystal's lowest empty level lies 0.88 eV above the conduction-band bottom, and the electron gains up to 0.15 eV by exchange with itself.", "A shallow level's depth isn't the hybrid's own, since the model takes its mass and permittivity from the study in r²SCAN. HSE06 often makes so wide a gap too narrow, by a few tenths of an eV or, in the widest, by over 2 eV, so levels may lie further from one edge or both than is given, and one just inside the true gap may be missed."]}, "run_times": {"this_property": ["Our DFT code, r²SCAN single point (10 atoms, 108 k-points): 7 s on 4 vCPUs (AMD EPYC).", "Our DFT code, HSE06 single point with band energies (10 atoms, 4×4×4 k-mesh, bands at 2 k-points): 19 s on 16 vCPUs (AMD EPYC).", "Our DFT code, r²SCAN single point with band energies (10 atoms, 196 k-points, bands at 4 k-points): 9 s on 4 vCPUs (AMD EPYC).", "Our DFT code, r²SCAN DFPT Γ-point phonons, permittivity and Born charges with their ground state (10 atoms, 108 k-points, further k-points of its own for the field's response): 22 s on 16 vCPUs (AMD EPYC).", "pydefect, finite-size charge corrections, 10 runs: 2 to 4 s each on 4 vCPUs, summing to 22 s.", "Its runs, timed or not, include those on the perfect crystal, and the semilocal search for the defect's structures."]}}